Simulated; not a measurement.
{"formula": "YTaRu2", "space_group": "P4/mmm", "property": "orbital make-up of the electronic states", "method": {"name": "r²SCAN, with Löwdin's projections of the states", "program": "our DFT code", "known_error": "In our tests on 61 crystals, our DFT code and VASP agreed within 0.05 eV on a centre and 1 point on a share nine times in ten, but another choice of orbitals often changes a share by 10 to 60% of itself, and typically moves a centre by 0.1 eV, or by 0.3 for an early metal's d and 0.7 for a metal's p."}, "notes": ["Our DFT code projects the states on free atoms' orbitals, made orthogonal by Löwdin's method, and our own script averages over energy, so counts and shares are approximate.", "A shell's centre is the mean energy of the middle 80% of its filled states, over all its element's atoms, and its marks are the means around their 10% and 90% points. Its count includes its share of the bonds, so a formally empty shell has one too.", "Energies are from the Fermi level, and states are counted down to −12 eV, or −17 for Y 4d and Ta 5d. A shell may have gaps between its marks, so its centre is a mean and needn't be a level. Weight in a distant band can pull a mark far out, and the centre too.", "Densities of states are of both spins, and are converged to about 5%, except beside narrow peaks and in dips. Those at the Fermi level are averaged over about 0.1 eV, so beside a steep edge they take in its tail.", "The rest of the states lies in shells that aren't named, such as most elements' outer s, or in no orbital, as between the atoms. Most metals' empty p shells aren't projected on, so their neighbours' counts and shares take in part of that weight.", "The d shell of Y is wide enough to take in part of the neighbours' states, so its weight in the filled states and at the Fermi level can be too high.", "These states are calculated without spin–orbit coupling, which would split Ta 5d."], "structure": {"cell": {"a": 3.218, "c": 6.79}, "sites": [["Y", "1a", 0, 0, 0], ["Ta", "1b", 0, 0, 0.5], ["Ru", "2h", 0.5, 0.5, 0.2815]], "relaxed_in": "r²SCAN", "starting_structure": "a calculated one from the Open Quantum Materials Database"}, "values": {"filled_shells": {"Y 4d": {"electrons_per_atom": 2.1, "centre_eV": -2.57, "lower_mark_eV": -4.5, "upper_mark_eV": -0.9}, "Ta 5d": {"electrons_per_atom": 3.7, "centre_eV": -3.54, "lower_mark_eV": -5.0, "upper_mark_eV": -1.5}, "Ru 4d": {"electrons_per_atom": 7.4, "centre_eV": -2.85, "lower_mark_eV": -4.6, "upper_mark_eV": -1.4}}, "states_at_the_fermi_level_per_eV_per_atom": 0.35, "mean_states_per_eV_per_atom_in_ranges_from_the_fermi_level": {"−1.5 to 0 eV": 0.5, "−0.3 to 0 eV": 0.23, "0 to 0.3 eV": 0.66, "0 to 1.5 eV": 0.99}, "shares_at_the_fermi_level_percent": {"Ru 4d": 54, "Ta 5d": 18, "Y 4d": 16, "the rest": 12}, "states_at_the_fermi_level_per_eV_per_atom_of_its_element": {"Y 4d": 0.23, "Ta 5d": 0.25, "Ru 4d": 0.37}}, "ground_state": {"method": "r²SCAN", "program": "our DFT code", "energy_above_hull_meV_per_atom": 0, "magnetic_order": "none"}, "notes_on_the_results": {"notes": ["Within 1.5 eV of the Fermi level the density of states, per eV and atom and averaged over about 0.1 eV, is highest (1.37) at the upper end of that range. Within 1.5 eV of the Fermi level it is lowest (0.22) at −0.15 eV."]}, "run_times": {"this_property": ["Our DFT code, r²SCAN single point with density of states (4 atoms, 726 k-points, 4,000-point k-mesh for the density of states): 23 s on 4 vCPUs (AMD EPYC)."]}}